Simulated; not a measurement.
{"formula": "SrRuSn3", "space_group": "I4mm", "property": "relaxed structure and formation energy", "method": {"name": "r²SCAN", "program": "dft", "known_error": "On alloys and other crystals with few anions or none in our tests, it missed measured formation enthalpies by 0.05 eV per atom and volumes by 1.5% on average. Its competing phases and elements may have used any of our builds. Put on one zero, their energies agreed within 0.13 meV per atom in nine of ten, but about one magnetic run in fifty ended in another state."}, "notes": ["A learned potential took the relaxation's first steps, and DFT finished it. No distortion of lower symmetry was looked for, except any that an order of spins or orbitals brings, so the crystal may be unstable against one.", "The values with spin–orbit coupling rest on a further run, with no atom moved. All the others leave it out.", "The hull is built from a list of measured and predicted phases of these elements, in the same method. Most of those were relaxed by a learned potential and then loosely by DFT, which in a few left the potential's cell as it was.", "In our tests the cohesive energies of 22 transition metals missed by 0.4 eV per atom on average, and a compound carries its elements' errors in proportion.", "The states at the Fermi level are averaged over about 0.1 eV.", "A label such as Sn1 counts that element's sites, in the structure's order.", "The formation energy is relative to fcc Sr (ferromagnetic in r²SCAN, unlike the real metal; the moments lower that metal by about 8 meV per Sr atom), hcp Ru and grey Sn.", "r²SCAN puts grey tin, the reference for Sn, about 0.1 eV per atom too far below white tin, the metal (against the real difference in Mehl et al., arXiv:2010.07168). So a metal's formation energy can be about 0.1 eV too high for each Sn atom, as our fit to measured intermetallics also finds, with a wide scatter. That changes its energy above the hull only where elemental Sn is a competing phase."], "values": {"formation_energy_eV_per_atom": -0.368, "energy_above_hull_meV_per_atom": 50, "cohesive_energy_eV_per_atom": 3.94, "band_gap_eV": 0.0, "states_at_fermi_level_per_eV_per_atom": 0.76, "unenhanced_sommerfeld_coefficient_mJ_per_K2_per_mol_of_atoms": 1.78, "density_g_per_cm3": 6.98, "volume_Å3_per_atom": 25.92, "magnetic_order": "none", "formation_energy_with_spin_orbit_eV_per_atom": -0.368, "band_gap_with_spin_orbit_eV": 0.0, "states_at_fermi_level_with_spin_orbit_per_eV_per_atom": 0.74, "dimensions_of_bonding": 3, "is_polar": true, "nearest_neighbours_Å": {"Ru–Sn": 2.53, "Sr–Sn": 3.5}, "neighbours": {"Sr": "12 Sn (4 at 3.50, 4 at 3.67 and 4 at 3.69 Å) and 5 Ru (1 at 3.79 and 4 at 3.84 Å)", "Ru": "5 Sn (1 at 2.53 and 4 at 2.62 Å) and 5 Sr (1 at 3.79 and 4 at 3.84 Å)", "Sn1": "1 Ru at 2.53 Å, 4 Sn at 3.15 Å and 4 Sr at 3.50 Å", "Sn2": "2 Ru at 2.62 Å (135° apart), 6 Sn (2 at 3.15 and 4 at 3.42 Å) and 4 Sr (2 at 3.67 and 2 at 3.69 Å) [distorted cuboctahedron]"}, "lowest_mixture_of_other_formulas": [{"formula": "SrRu4Sn6", "space_group": "I-42m", "share_of_atoms": 0.55, "formation_energy_eV_per_atom": -0.266, "structure_is_from": "OQMD"}, {"formula": "SrSn2", "space_group": "P6_3mc", "share_of_atoms": 0.45, "formation_energy_eV_per_atom": -0.604, "structure_is_by_analogy": true}], "energy_above_that_mixture_meV_per_atom": 50}, "structure": {"cell": {"a": 4.833, "c": 11.097}, "sites": [["Sr", "2a", 0, 0, 0], ["Ru", "2a", 0, 0, 0.3418], ["Sn", "2a", 0, 0, 0.5694], ["Sn", "4b", 0, 0.5, 0.2511]], "relaxed_in": "r²SCAN", "before_relaxation": {"source": "a calculated one from the Alexandria database", "space_group": "I4mm", "cell": {"a": 4.869, "c": 11.114}, "sites": [["Sr", "2a", 0, 0, 0], ["Ru", "2a", 0, 0, 0.344], ["Sn", "2a", 0, 0, 0.5729], ["Sn", "4b", 0, 0.5, 0.2519]]}}, "notes_on_the_results": {"notes": ["Another structure of this formula, one built by analogy with a form of PrRuSn₃, in space group Pm-3n, lies 50 meV per atom below the crystal. That structure has a formation energy of −0.417 eV per atom and 24.1 Å³ per atom, and is listed with 40 atoms in its primitive cell. On its own mesh of k-points, that structure's gap is zero in r²SCAN.", "No lower state came from starting with parallel or opposed spins."]}, "run_times": {"relaxation_and_ground_state": ["The learned potential PET-MAD, first guess at the structure, which DFT may not use (5 atoms): 14 s on 4 vCPUs (Intel Xeon).", "r²SCAN single point, 7 runs: from 9 s (5 atoms, 256 k-points, light settings) to 25 s (10 atoms, 128 k-points, spin-polarised, light settings) on 4 vCPUs, summing to 2.0 min.", "r²SCAN single point (10 atoms, 128 k-points, spin-polarised, light settings): 14 s on 16 vCPUs (Intel Xeon).", "r²SCAN relaxation (5 atoms, 288 k-points, 5 steps): 26 s on 4 vCPUs (Intel Xeon).", "r²SCAN single point with band energies (5 atoms, 400 k-points, bands at 153 k-points): 30 s on 4 vCPUs (AMD EPYC).", "r²SCAN single point with density of states (5 atoms, 147 k-points, 1,176-point k-mesh for the density of states): 21 s on 4 vCPUs (AMD EPYC).", "r²SCAN+SOC single point with density of states (5 atoms, 147 k-points, 1,176-point k-mesh for the density of states): 11 s on 16 vCPUs (AMD EPYC).", "Together these used 21 vCPU-minutes."]}}